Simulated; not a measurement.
{"formula": "Li9Ge4", "space_group": "Cmcm", "property": "plasma frequency and Fermi velocity", "method": {"name": "r²SCAN", "program": "The DFT code and BoltzTraP2 26.3.1", "known_error": "In our tests on 28 metals, its plasma frequencies missed the measured ones by 13% in the median and were mostly too high, most of all in the magnets Fe and FeSn, at 1.7 and 2.6 times the measured."}, "notes": ["BoltzTraP2 interpolated the bands from 282 irreducible k-points. The sums over the Fermi surface are at 300 K, without spin–orbit coupling. The plasma frequency is Drude's, unscreened. All electrons are taken to have one mean free path λ, which isn't calculated. Correlations that make electrons heavier are left out.", "The remaining notes are on the crystal's structure and ground state.", "The crystal's structure is within 0.1 Å of space group P6_3/mmc.", "A real form can lie above another if it is made at high pressure or temperature. DFT can also misrank two forms, as r²SCAN puts rutile above anatase, and hcp Co above bcc."], "caution": "The crystal's structure or ground state is in some doubt; see the notes after the results.", "structure": {"cell": {"a": 4.442, "b": 7.685, "c": 23.584}, "sites": [["Li", "4c", 0, 0.1678, 0.25], ["Li", "8f", 0, 0.1674, 0.1312], ["Li", "8f", 0, 0.1671, 0.0164], ["Li", "8f", 0, 0.1662, 0.5937], ["Li", "8f", 0, 0.5011, 0.1751], ["Ge", "8f", 0, 0.1654, 0.6997], ["Ge", "8f", 0, 0.5004, 0.0538]], "relaxed_in": "r²SCAN", "starting_structure": "a measured one from the Crystallography Open Database"}, "values": {"plasma_frequency_eV": 3.85, "rms_fermi_velocity_1e5_m_per_s": 6.94, "resistivity_times_mean_free_path_1e-16_ohm_m2": 23.7, "lowest_plasma_frequency_eV": 3.43, "highest_plasma_frequency_eV": 4.06, "resistivity_times_mean_free_path_along_best_axis_1e-16_ohm_m2": 21.6, "resistivity_times_mean_free_path_along_worst_axis_1e-16_ohm_m2": 28.9}, "ground_state": {"method": "r²SCAN", "program": "dft", "energy_above_hull_meV_per_atom": 11, "magnetic_order": "none"}, "notes_on_the_results": {"notes": ["The plasma frequency is 4.06 eV along b, 4.02 along a and 3.43 along c, with a root mean square of 3.85. On their own k-mesh, these sums have 0.18 states per eV and atom at the Fermi level.", "The resistivity times λ is 21.6 × 10⁻¹⁶ Ω m² along b, 21.9 along a and 28.9 along c, with a harmonic mean of 23.7.", "The remaining notes are on the crystal's structure and ground state.", "The crystal's relaxation moved far from the starting structure.", "Its volume ends 7% smaller than in the measured structure from which it began, which is beyond the usual error.", "The crystal lies 11 meV per atom above another structure of this formula, one built by analogy with a form of Li₉Si₄, in space group C2/m."]}, "run_times": {"this_property": ["r²SCAN single point with band energies, 5 runs (26 atoms, 128 k-points): from 13 s (bands at 54 k-points) to 42 s (bands at 320 k-points) on 16 vCPUs (AMD EPYC), summing to 2.6 min.", "BoltzTraP2, band interpolation and Boltzmann transport, 3 runs (26 atoms, 8 bands): from 8 s (54 irreducible k-points) to 9 s (282 irreducible k-points) on 4 vCPUs (Intel Xeon), summing to 26 s.", "Together these used 43 vCPU-minutes."]}}